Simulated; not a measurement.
{"formula": "ScNi6Sn6", "space_group": "P6/mmm", "property": "relaxed structure and formation energy", "method": {"name": "r²SCAN", "program": "dft", "known_error": "On alloys and other crystals with few anions or none in our tests, it missed measured formation enthalpies by 0.05 eV per atom and volumes by 1.5% on average. Its competing phases and elements may have used any of our builds. Put on one zero, their energies agreed within 0.13 meV per atom in nine of ten, but about one magnetic run in fifty ended in another state."}, "notes": ["A learned potential took the relaxation's first steps, and DFT finished it. No distortion of lower symmetry was looked for, except any that an order of spins or orbitals brings, so the crystal may be unstable against one.", "The values with spin–orbit coupling rest on a further run, with no atom moved. All the others leave it out.", "The hull is built from a list of measured and predicted phases of these elements, in the same method. Most of those were relaxed by a learned potential and then loosely by DFT, which in a few left the potential's cell as it was.", "In our tests the cohesive energies of 22 transition metals missed by 0.4 eV per atom on average, and a compound carries its elements' errors in proportion.", "The states at the Fermi level are averaged over about 0.1 eV.", "A label such as Sn1 counts that element's sites, in the structure's order.", "The formation energy is relative to hcp Sc (ferromagnetic in r²SCAN, unlike the real metal; the moments lower that metal by about 40 meV per Sc atom), ferromagnetic fcc Ni and grey Sn.", "Our list of phases has no other structure of this formula, so none was compared.", "r²SCAN puts grey tin, the reference for Sn, about 0.1 eV per atom too far below white tin, the metal (against the real difference in Mehl et al., arXiv:2010.07168). So a metal's formation energy can be about 0.1 eV too high for each Sn atom, as our fit to measured intermetallics also finds, with a wide scatter. That changes its energy above the hull only where elemental Sn is a competing phase."], "structure": {"cell": {"a": 5.358, "c": 8.477}, "sites": [["Sc", "1a", 0, 0, 0], ["Ni", "6i", 0.5, 0, 0.2475], ["Sn", "2c", "1/3", "2/3", 0], ["Sn", "2d", "1/3", "2/3", 0.5], ["Sn", "2e", 0, 0, 0.3312]], "relaxed_in": "r²SCAN", "before_relaxation": {"source": "a guess, made by putting other elements into another crystal's structure, and relaxing or resizing it with learned potentials", "space_group": "P6/mmm", "cell": {"a": 5.351, "c": 8.493}, "sites": [["Sc", "1a", 0, 0, 0], ["Ni", "6i", 0.5, 0, 0.2475], ["Sn", "2c", "1/3", "2/3", 0], ["Sn", "2d", "1/3", "2/3", 0.5], ["Sn", "2e", 0, 0, 0.3315]]}}, "values": {"formation_energy_eV_per_atom": -0.244, "energy_above_hull_meV_per_atom": 69, "cohesive_energy_eV_per_atom": 4.21, "band_gap_eV": 0.0, "states_at_fermi_level_per_eV_per_atom": 0.41, "unenhanced_sommerfeld_coefficient_mJ_per_K2_per_mol_of_atoms": 0.98, "density_g_per_cm3": 8.74, "volume_Å3_per_atom": 16.21, "magnetic_order": "none", "formation_energy_with_spin_orbit_eV_per_atom": -0.242, "band_gap_with_spin_orbit_eV": 0.0, "states_at_fermi_level_with_spin_orbit_per_eV_per_atom": 0.42, "dimensions_of_bonding": 3, "is_polar": false, "nearest_neighbours_Å": {"Ni–Sn": 2.61, "Sc–Sn": 2.81}, "neighbours": {"Sc": "8 Sn (2 at 2.81 and 6 at 3.09 Å)", "Ni": "6 Sn (2 at 2.61, 2 at 2.64 and 2 at 2.77 Å) and 4 Ni at 2.68 Å", "Sn1": "6 Ni at 2.61 Å, 3 Sc at 3.09 Å and 3 Sn at 3.09 Å", "Sn2": "6 Ni at 2.64 Å and 9 Sn (3 at 3.09 and 6 at 3.41 Å)", "Sn3": "6 Ni at 2.77 Å, 1 Sc at 2.81 Å and 7 Sn (1 at 2.86 and 6 at 3.41 Å)"}, "shortest_distances_of_other_pairs_Å": {"Sc–Ni": 3.4}, "lowest_mixture_of_other_formulas": [{"formula": "NiSn", "space_group": "P6_3/mmc", "share_of_atoms": 0.718, "formation_energy_eV_per_atom": -0.21}, {"formula": "Sc3Ni4Sn3", "space_group": "P3m1", "share_of_atoms": 0.256, "formation_energy_eV_per_atom": -0.634, "structure_is_from": "our own calculations"}, {"formula": "Sn", "share_of_atoms": 0.026}], "energy_above_that_mixture_meV_per_atom": 69}, "notes_on_the_results": {"notes": ["The relaxed crystal is itself among the listed phases, one built by analogy with a form of ScMn₆Sn₆.", "No lower state came from starting with parallel spins."]}, "run_times": {"relaxation_and_ground_state": ["The learned potential PET-OMat, first guess at the structure, which DFT may not use (13 atoms): 7 s on 4 vCPUs (AMD EPYC).", "r²SCAN single point, 5 runs (13 atoms): from 13 s (245 k-points, light settings) to 29 s (486 k-points) on 4 vCPUs (Intel Xeon), summing to 1.9 min.", "r²SCAN relaxation (13 atoms, 245 k-points, 5 steps): 6 s on 16 vCPUs (AMD EPYC).", "r²SCAN single point with band energies (13 atoms, 320 k-points, bands at 95 k-points): 14 s on 16 vCPUs (Intel Xeon).", "r²SCAN single point with density of states (13 atoms, 144 k-points, 1,152-point k-mesh for the density of states): 16 s on 16 vCPUs (Intel Xeon).", "r²SCAN+SOC single point with density of states (13 atoms, 144 k-points, 1,152-point k-mesh for the density of states): 57 s on 16 vCPUs (Intel Xeon).", "Together these used 33 vCPU-minutes."]}}